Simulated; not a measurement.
{"formula": "ScZr5Rh6", "space_group": "Cmmm", "property": "plasma frequency and Fermi velocity", "method": {"name": "r²SCAN", "program": "The DFT code and BoltzTraP2 26.3.1", "known_error": "In our tests on 28 metals, its plasma frequencies missed the measured ones by 13% in the median and were mostly too high, most of all in the magnets Fe and FeSn, at 1.7 and 2.6 times the measured."}, "notes": ["BoltzTraP2 interpolated the bands from 8010 irreducible k-points. The sums over the Fermi surface are at 300 K, without spin–orbit coupling. The plasma frequency is Drude's, unscreened. All electrons are taken to have one mean free path λ, which isn't calculated. Correlations that make electrons heavier are left out."], "structure": {"cell": {"a": 4.674, "b": 14.031, "c": 6.405}, "sites": [["Sc", "2a", 0, 0, 0], ["Zr", "2d", 0, 0, 0.5], ["Zr", "4i", 0, 0.3349, 0], ["Zr", "4j", 0, 0.3335, 0.5], ["Rh", "4l", 0, 0.5, 0.2507], ["Rh", "8n", 0, 0.167, 0.25]], "relaxed_in": "r²SCAN", "starting_structure": "a calculated one from the Alexandria database"}, "values": {"plasma_frequency_eV": 5.63, "rms_fermi_velocity_1e5_m_per_s": 4.94, "resistivity_times_mean_free_path_1e-16_ohm_m2": 8.09, "lowest_plasma_frequency_eV": 5.34, "highest_plasma_frequency_eV": 5.78, "resistivity_times_mean_free_path_along_best_axis_1e-16_ohm_m2": 7.89, "resistivity_times_mean_free_path_along_worst_axis_1e-16_ohm_m2": 8.42}, "ground_state": {"method": "r²SCAN", "program": "dft", "energy_above_hull_meV_per_atom": 62, "magnetic_order": "none"}, "notes_on_the_results": {"notes": ["The plasma frequency is 5.78 eV along a, 5.76 along b and 5.34 along c, with a root mean square of 5.63. On their own k-mesh, these sums have 0.87 states per eV and atom at the Fermi level.", "The resistivity times λ is 7.89 × 10⁻¹⁶ Ω m² along a, 7.97 along b and 8.42 along c, with a harmonic mean of 8.09."]}, "run_times": {"this_property": ["r²SCAN single point with band energies, 23 runs (12 atoms, 216 k-points): from 18 s (bands at 430 k-points) to 49 s (bands at 890 k-points) on 16 vCPUs, summing to 10 min.", "BoltzTraP2, band interpolation and Boltzmann transport, 5 runs (12 atoms): from 6 s (11 bands, 80 irreducible k-points) to 73 s (12 bands, 2,940 irreducible k-points) on 4 vCPUs (AMD EPYC), summing to 1.8 min.", "BoltzTraP2, band interpolation and Boltzmann transport (12 atoms, 12 bands, 8,010 irreducible k-points): 4.3 min on 32 vCPUs (AMD EPYC).", "Together these used 5.2 vCPU-hours."]}}